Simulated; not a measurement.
{"title": "Mo dissolved in CoSi₂", "series": ["Guests in CoSi₂, between the sites", "Guests in CoSi₂, on the Co site", "Guests in CoSi₂, on the Si site", "Mo in silicides, between the sites", "Mo in silicides, on a metal's site", "Mo in silicides, on a non-metal's site"], "method": "Plane-wave PAW DFT in our DFT code, in a neutral periodic cell of the ideal crystal, of fixed size, at 0 K, with no zero-point energy or spin–orbit coupling. The learned potential PET-OMat-S 1.0 proposed starting structures, and gives none of the values. r²SCAN relaxed them with quicker settings: a 2×2×2 k-mesh, a smearing of 0.2 eV, coarser grids, larger cores for a host's late metals, and plane waves that fade out around 390 eV. r²SCAN's energies are single points at those structures, on a 5×5×5 mesh (interpolated from a coarser one) with that cutoff at 510 eV and a search for lower electronic and magnetic states, and are extrapolated from a smearing of 0.1 eV to none. PBEsol, RPBE and optB86b-vdW gave single points on the coarse mesh, with spin only where r²SCAN has moments and with those structures stretched to each one's own lattice, and take r²SCAN's correction for the mesh.", "definitions": "A solution energy is that of putting one guest atom in the crystal, and is positive where that costs energy. The guest comes from body-centred cubic Mo. A removed host atom goes to a reservoir at either of two limits. Each is where the host meets that pure element (hexagonal close-packed Co; diamond-cubic Si) or, if that comes first, where the other element's vacancies cost nothing. Each method has its own limits, which are named as in r²SCAN. These are outer bounds, which ignore antisites, the host's other compounds and any that the guest would form. A relaxation volume is by how much the defect would swell a free crystal, from the cell's pressure. The strain energy is roughly what that swelling would take off the solution energy, and hasn't been taken off. A route's highest saddle includes the making of any vacancy, and so is its activation energy in equilibrium, along its easiest direction. Routes and sites that aren't listed aren't compared, and may be lower.", "known_errors": "These solution energies haven't been checked against measurements. Interstitials' barriers in compounds haven't been checked against measurements. In compounds, activation energies were on average 51% off the measured ones, and 9 of 10 were too high. That misses our mark for the values. In tests, a final mesh 1.6 times as dense moved 9 solution energies by 0.03 eV on average (0.9% of their size, and 0.06 eV at most). Cells of twice the size moved 15 solution energies by 0.05 eV on average (1.4% of their size, and 0.19 eV at most). VASP in our DFT code's place moved 9 solution energies by 0.01 eV on average (0.3% of their size, and 0.03 eV at most).", "doubts": ["Some of these results are doubtful; see the notes after them."], "host": {"name": "CoSi₂", "structure": "fluorite", "space_group": "Fm-3m (225)", "r²SCAN lattice constants, Å": [5.316, 5.316, 5.316], "r²SCAN bulk modulus, GPa": 197, "supercell": "192 sites, at least 15.04 Å from their images", "formation energy, eV per atom": {"r²SCAN": -0.41, "PBEsol": -0.58, "RPBE": -0.41, "optB86b-vdW": -0.45}, "r²SCAN mean Bader charges, e": {"Co": -1.16, "Si": 0.58}, "r²SCAN chemical potentials, in eV from the pure elements'": {"Co-rich": {"Co": 0.0, "Si": -0.62}, "Si-rich": {"Co": -1.23, "Si": 0.0}}}, "sites": {"on the Co site": {"solution energy, eV": {"against pure Co": {"r²SCAN": 2.62, "PBEsol": 2.89, "RPBE": 2.52, "optB86b-vdW": 2.73}, "Co-rich": {"r²SCAN": 2.62, "PBEsol": 2.89, "RPBE": 2.52, "optB86b-vdW": 2.73}, "Si-rich": {"r²SCAN": 1.39, "PBEsol": 1.15, "RPBE": 1.29, "optB86b-vdW": 1.39}}, "agreement": "r²SCAN, PBEsol, RPBE and optB86b-vdW put its value against pure Co from 2.52 to 2.89 eV, a spread of 14% of r²SCAN's value.", "in r²SCAN": {"guest's nearest atoms' distances, Å": {"Si": [2.36, 2.41, 2.41, 2.42, 2.61, 2.61, 2.62, 2.78]}, "guest's Bader charge, e": -0.13, "guest's Bader volume, Å³": 16.5, "guest's moment, μB": 0.0, "relaxation volume, Å³": 10.3, "those distances in the perfect crystal, Å": {"Si": [2.3, 2.3, 2.3, 2.3, 2.3, 2.3, 2.3, 2.3]}, "guest's distance from the site, Å": 0.64, "largest move of a host atom, Å": 0.7, "strain energy of the fixed cell, eV": 0.03, "atoms around the guest (x y z from it, Å)": "Si 1.37 -1.36 1.37; Si -1.92 -1.03 1.04; Si 1.04 -1.03 -1.92; Si 1.04 1.92 1.04; Si -1.70 1.71 1.00; Si 1.00 1.71 -1.71; Si -1.71 -1.00 -1.71; Si -1.60 1.61 -1.60; Co 2.26 -2.26 -0.39; Co -0.39 -2.26 2.26; Co 2.26 0.39 2.26"}}, "on the Si site": {"solution energy, eV": {"against pure Si": {"r²SCAN": 0.71, "PBEsol": 0.9, "RPBE": 0.61, "optB86b-vdW": 0.68}, "Co-rich": {"r²SCAN": 0.09, "PBEsol": 0.04, "RPBE": -0.01, "optB86b-vdW": 0.01}, "Si-rich": {"r²SCAN": 0.71, "PBEsol": 0.9, "RPBE": 0.61, "optB86b-vdW": 0.68}}, "agreement": "r²SCAN, PBEsol, RPBE and optB86b-vdW put its value against pure Si from 0.61 to 0.90 eV, a spread of 41% of r²SCAN's value.", "in r²SCAN": {"guest's nearest atoms' distances, Å": {"Co": [2.32, 2.32, 2.32, 2.32], "Si": [2.69, 2.69, 2.69, 2.7, 2.7, 2.7]}, "guest's Bader charge, e": 0.8, "guest's Bader volume, Å³": 13.7, "guest's moment, μB": 0.0, "relaxation volume, Å³": 5.9, "those distances in the perfect crystal, Å": {"Co": [2.3, 2.3, 2.3, 2.3], "Si": [2.66, 2.66, 2.66, 2.66, 2.66, 2.66]}, "guest's distance from the site, Å": 0.0, "largest move of a host atom, Å": 0.04, "strain energy of the fixed cell, eV": 0.01, "atoms around the guest (x y z from it, Å)": "Co -1.34 -1.34 -1.34; Co 1.34 1.34 -1.34; Co -1.34 1.34 1.34; Co 1.34 -1.34 1.34; Si 0.00 2.69 0.00; Si 0.00 0.00 2.69; Si 2.69 0.00 0.00; Si 0.00 0.00 -2.70; Si -2.70 0.00 0.00; Si 0.00 -2.70 0.00"}}, "added, as an interstitial": {"solution energy, eV": {"r²SCAN": 0.33, "PBEsol": 0.17, "RPBE": 0.22, "optB86b-vdW": 0.33}, "agreement": "r²SCAN, PBEsol, RPBE and optB86b-vdW put it from 0.17 to 0.33 eV, a spread of 48% of r²SCAN's value.", "in r²SCAN": {"form": "The guest lies off the sites, 2.3 Å from the nearest.", "guest's nearest atoms' distances, Å": {"Si": [2.47, 2.47, 2.47, 2.47, 2.47, 2.47, 2.47, 2.47], "Co": [2.65, 2.65, 2.65, 2.65, 2.65, 2.65]}, "guest's Bader charge, e": 0.3, "guest's Bader volume, Å³": 12.2, "guest's moment, μB": 0.0, "relaxation volume, Å³": 13.4, "atoms around the guest (x y z from it, Å)": "Si -1.43 -1.43 -1.43; Si 1.43 1.43 1.43; Si 1.42 -1.43 -1.43; Si -1.43 -1.43 1.42; Si 1.43 -1.42 1.43; Si -1.42 1.43 1.43; Si -1.43 1.42 -1.43; Si 1.43 1.43 -1.42; Co 0.00 -2.65 0.00; Co 0.00 0.00 -2.65; Co 0.00 0.00 2.65; Co -2.65 0.00 0.00; Co 2.65 0.00 0.00; Co 0.00 2.65 0.00", "strain energy of the fixed cell, eV": 0.05}}}, "compared": {"Co-rich": {"lowest of these sites": {"r²SCAN": "Si site", "PBEsol": "Si site", "RPBE": "Si site", "optB86b-vdW": "Si site"}, "each route's highest saddle over the guest on its lowest site, eV": {"as an interstitial": {"r²SCAN": 3.09, "PBEsol": 2.96, "RPBE": 2.93, "optB86b-vdW": 3.1}, "by Co vacancies": {"r²SCAN": 6.18, "PBEsol": 6.65, "RPBE": 6.02, "optB86b-vdW": 6.31}}, "lowest of these routes": {"r²SCAN": "as an interstitial", "PBEsol": "as an interstitial", "RPBE": "as an interstitial", "optB86b-vdW": "as an interstitial"}}, "Si-rich": {"lowest of these sites": {"r²SCAN": "interstitial", "PBEsol": "interstitial", "RPBE": "interstitial", "optB86b-vdW": "interstitial"}, "each route's highest saddle over the guest on its lowest site, eV": {"as an interstitial": {"r²SCAN": 2.86, "PBEsol": 2.83, "RPBE": 2.69, "optB86b-vdW": 2.78}, "by Co vacancies": {"r²SCAN": 3.49, "PBEsol": 3.04, "RPBE": 3.31, "optB86b-vdW": 3.3}}, "lowest of these routes": {"r²SCAN": "as an interstitial", "PBEsol": "as an interstitial", "RPBE": "as an interstitial", "optB86b-vdW": "as an interstitial"}}}, "notes_on_the_results": {"doubts": ["The route by Co vacancies has doubts, which its own record lists."]}, "run_times": ["r²SCAN relaxation of the perfect supercell, in our DFT code (192 atoms): 121 s on 16 vCPUs (AMD EPYC).", "r²SCAN single points at the full cutoff, on the fine mesh with a search for lower electronic states, and on the coarse mesh, in our DFT code, 5 runs (192 to 193 atoms): 877 to 1,278 s each on 32 vCPUs (AMD EPYC, Intel Xeon).", "single points in PBEsol, RPBE, optB86b-vdW, in our DFT code, 4 runs (192 to 193 atoms): 211 to 940 s each on 8 vCPUs (AMD EPYC).", "relaxations of a reference crystal or molecule in each functional, in our DFT code, 8 runs (1 to 8 atoms): 6 to 29 s each on 8 vCPUs (AMD EPYC).", "a search for single sites' forms with the learned potential PET-OMat-S 1.0, which only proposes structures, 2 runs (192 atoms): 162 to 257 s each on 4 vCPUs (AMD EPYC).", "r²SCAN relaxations of one site, in our DFT code, 2 runs (192 atoms): 250 to 357 s each on 8 vCPUs (AMD EPYC).", "a search for forms and paths with the learned potential PET-OMat-S 1.0, which only proposes structures (193 atoms): 2,269 s on 8 vCPUs (AMD EPYC).", "a stretch of the search for the lowest path, which is many r²SCAN relaxations and elastic bands, in our DFT code, 6 runs (193 atoms): 1,384 to 5,281 s each on 16 vCPUs (AMD EPYC)."]}